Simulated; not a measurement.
{"formula": "YTiSbO6", "space_group": "P312", "property": "Mössbauer parameters", "of": {"nucleus": "121Sb"}, "method": {"name": "r²SCAN", "program": "dft", "known_error": "In our tests its isomer shifts missed 16 measured ones by 0.5 mm/s on average, and its quadrupole couplings missed 83 measured ones of various elements, three of them Sb's, by 10% in the median."}, "notes": ["The parameters are for atoms at rest. Velocities are for the γ ray of 37.13 keV. The coupling is eQVzz, for the ground level's tabulated quadrupole moment Q of −543 mb (Stone, IAEA, INDC(NDS)-0833, 2021).", "The isomer shift is against InSb, from the density at the nucleus by a straight line that is fitted to the measured shifts of 16 sites. In our tests that line put InSb itself at +0.47 mm/s, and not at zero. How well it ranks similar crystals hasn't been tested.", "Spin–orbit coupling is left out, which can move the gradients at and beside Sb. In our tests it moved some heavy elements' by next to nothing, and Bi's in Bi₂Se₃ by over half.", "The remaining notes are on the crystal's structure and ground state.", "In a wide-gap oxide of Ti, V, Nb, Ta, Mo or W, the gap in r²SCAN is typically 0 to 15% below the measured edge of absorption, by our tests."], "structure": {"cell": {"a": 5.17, "c": 4.86}, "sites": [["Y", "1a", 0, 0, 0], ["Ti", "1d", "1/3", "2/3", 0.5], ["Sb", "1f", "2/3", "1/3", 0.5], ["O", "6l", 0.002, 0.3625, 0.2784]], "relaxed_in": "r²SCAN", "starting_structure": "a calculated one, made by putting other elements into a structure from the Materials Project or the Crystallography Open Database and relaxing it with the learned potential PET-OMat"}, "values": {"sites": {"Sb": {"isomer_shift_mm_per_s": 8.28, "quadrupole_coupling_mm_per_s": -1.15, "Vzz_1e21_V_per_m2": 2.62, "asymmetry": 0, "Vzz_axis": "along c"}}}, "ground_state": {"method": "r²SCAN", "program": "dft", "energy_above_hull_meV_per_atom": 20, "magnetic_order": "none"}, "notes_on_the_results": {"notes": ["By Löwdin's projections, Sb's valence shell holds 0.97 s and 1.77 p electrons, of which the p orbital along the axis of Vzz holds 0.58 electrons, and the two across it 0.59 each on average. These counts move charge from anions to cations, so they compare only between sites with like neighbours, and to about 0.03 electron. In our tests an imbalance of under 0.2 electron followed the gradient poorly. In a few test crystals an s electron was worth about −19 mm/s of shift, and a p electron +1."]}, "run_times": {"this_property": ["r²SCAN single point with electric field gradients (9 atoms, 392 k-points): 13 s on 4 vCPUs (AMD EPYC).", "r²SCAN single point (9 atoms, 392 k-points): 14 s on 4 vCPUs (AMD EPYC).", "Together these used 1.8 vCPU-minutes."]}}